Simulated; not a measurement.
{"formula": "HfTiRh2", "space_group": "P4/mmm", "property": "optical response and colour of a metal", "method": {"name": "r²SCAN", "program": "dft", "known_error": "In our tests on 21 metals, its reflectance near 633 nm missed the measured one by 4 percentage points in the median, but by 19 to 28 in copper, TiN and AuAl₂, and in an earlier test by 38 in VN."}, "notes": ["The spectrum is that of independent particles, without local fields or spin–orbit coupling. The free electrons' damping isn't calculated, but taken as 0.1 eV. The transitions between bands are smeared by 0.1 eV, and their lifetimes, which would smooth peaks and dips, are left out.", "A reflectance is a flat surface's at normal incidence, and the colour is that of its mirror reflection in daylight. They and ε are means over polarisations. The film is free-standing and has that mean ε, and the sunlight is AM1.5G. The sphere is far smaller than the wavelength, and a value for a range is a mean over photon energy. The dip is the lowest clear local minimum from 390 to 750 nm, and its place is only rough.", "These are the figures of the magnetic order that is given, and can change much with that order. The plasma energy and colour can be far off if the moments are false.", "The lowest plasmon is taken as the first energy at which ε₁ rises through zero with an ε₂ under 2, or under 5 if that zero is sharp. The strongest peak of energy loss can lie far higher. Over 8 eV ε₁ often grazes zero, so the plasmon can be many eV wide, and another zero could have counted. Its energy hasn't been tested against measurement."], "caution": "The crystal's structure or ground state is in some doubt; see the notes after the results.", "values": {"unscreened_plasma_energy_of_free_electrons_eV": 5.81, "least_unscreened_plasma_energy_over_polarisations_eV": 5.25, "polarisation_of_plasmon_and_onset": "along c", "lowest_plasmon_eV": 12.56, "interband_onset_eV": null, "reflectance_percent": {"450 nm": 46, "550 nm": 47, "633 nm": 49, "650 nm": 49}, "permittivity_at_633_nm": {"ε1": 1.8, "ε2": 17}, "dip_in_reflectance": {"wavelength_nm": 510, "reflectance_percent": 45}, "interband_ε2": {"0.5 eV": 32, "0.75 eV": 25, "1 eV": 21, "1.25 eV": 22, "1.5 eV": 19, "2 eV": 16, "3 eV": 15, "5 eV": 17}, "colour_CIELAB": {"L*": 74, "a*": 2, "b*": 1, "C*": 2}, "sunlight_absorbed_by_an_opaque_piece_percent": 42, "daylight_through_a_10_nm_film_percent": 28, "width_of_hyperbolic_range_eV": 0.0, "absorption_of_a_small_sphere_in_water_um2_per_um3": {"400 to 700 nm": 14, "700 to 1350 nm": 6.8}, "mean_interband_ε2_from_800_to_2500_nm": 23}, "structure": {"cell": {"a": 4.307, "c": 3.447}, "sites": [["Hf", "1a", 0, 0, 0], ["Ti", "1c", 0.5, 0.5, 0], ["Rh", "2e", 0, 0.5, 0.5]], "relaxed_in": "r²SCAN", "starting_structure": "a calculated one from the Alexandria database"}, "ground_state": {"method": "r²SCAN", "program": "dft", "energy_above_hull_meV_per_atom": 82, "magnetic_order": "ferromagnetic", "kind_of_order_is_decided_in_this_method": false}, "notes_on_the_results": {"notes": ["The free electrons' plasma energy is 5.81 eV (5.2 across c and 6.8 along c). The plasmon is given for light polarised along c, where the crystal conducts best. That polarisation's ε₁ first rises through zero at 1.69 eV, but with an ε₂ of 9.9 that is too damped to count as a plasmon. The lowest zero that is sharp, or has little loss, is the plasmon at 12.56 eV.", "Up to 8 eV, the mean ε₂ of the transitions between bands has a local peak of 17 at 4.8 eV. For light polarised along c, the ε₂ of the transitions between bands is already over 1 at 0.3 eV, the lowest energy that is looked at, so no onset is given. A clear window, in which it stays under 1 just above the plasmon, is looked for only where the plasmon lies under 5 eV.", "At 633 nm, by axis, ε is 1.4 + 19i across c and 2.8 + 12i along c. Depending on the polarisation, it reflects 52% across c and 41% along c, a contrast of 11 points.", "The absorption of a small sphere of it in water has no strong, clear peak between 0.5 and 5 eV, but rises to 33 μm² per μm³ by 5 eV. The sphere's plasmon needs ε₁ near −3.5 and a small ε₂.", "From 3.66 eV to 4.01 eV, ε₁ is negative for one polarisation and positive for another, and that is the widest of several such stretches. But to count as hyperbolic it has to be larger in size than ε₂ in both, and no such range is 0.05 eV wide. Within that stretch it comes nearest at 3.84 eV, where ε is −1.3 + 14i across c and 4.2 + 13i along c.", "The remaining notes are on the crystal's structure and ground state.", "The magnetic order is undecided, since the lowest states are too close to rank with confidence. DFT often gives a metal weak moments that the real one lacks, so this one's may not be real."]}, "run_times": {"this_property": ["r²SCAN single point with independent-particle optics (4 atoms, 3,380 k-points, 1,690-point k-mesh for the optics, 79 bands, k·p interpolation between the k-points, spin-polarised): 1.9 min on 4 vCPUs (Intel Xeon)."]}}